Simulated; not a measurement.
{"formula": "Ca2Fe2O5", "space_group": "Pnma", "property": "relaxed structure and ground state", "method": {"name": "PBE+U (U = 3.5 eV on Fe)", "program": "dft", "in_general": "The crystal is relaxed with density functional theory in a plane-wave PAW code, using PBE+U, with spin. That is PBE, a GGA functional, with Dudarev's U of 2.4 eV on V, 2.8 eV on Cr, 3.9 eV on Mn, 3.5 eV on Fe, 3.32 eV on Co, 6.2 eV on Ni, 4.38 eV on Mo and 6.2 eV on W. DFT starts from a learned potential's guess (PET-MAD or PET-OMat) where that lies near the starting structure, and from the starting structure too where the guess goes far. A few collinear magnetic orders are tried wherever a moment survives, and the relaxation keeps the starting symmetry unless such an order, or an order of the orbitals, lowers it. All this is at 0 K, for perfectly ordered crystals, without zero-point energy, spin–orbit coupling or long-range dispersion forces. Each U acts on the metal's d orbitals, made orthogonal to its neighbours' orbitals. The values are those that Wang et al. use (2021, Sci. Rep. 11, 15496), but we refitted V's, Cr's and Fe's to measured enthalpies, since theirs act on other orbitals and are too strong on these. With a U the d electrons can settle in several states, so the DFT code searches for the lowest within the cell. Where its orbitals have less symmetry than the crystal, the atoms are free to follow.", "caveats": ["The reference energies of O₂, F₂, Cl₂ and each metal with a U, and most values of U, were fitted to measured formation enthalpies, which may have included this crystal's."]}, "values": {"volume_Å3_per_atom": 12.79, "density_g_per_cm3": 3.92, "formation_energy_eV_per_atom": -2.4, "band_gap_eV": 1.72, "least_direct_gap_eV": 1.81, "magnetic_order": "antiferromagnetic", "net_spin_moment_μB_per_formula_unit": 0.0, "largest_atomic_spin_moment_μB": 3.79}, "structure": {"cell": {"a": 5.523, "b": 14.809, "c": 5.629}, "sites": [["Ca", "8d", 0.0353, 0.1095, 0.4803], ["Fe", "4a", 0, 0, 0], ["Fe", "4c", 0.0539, 0.25, 0.9376], ["O", "4c", 0.3976, 0.25, 0.8703], ["O", "8d", 0.0328, 0.6411, 0.9197], ["O", "8d", 0.2205, 0.5191, 0.2795]], "relaxed_in": "PBE+U (U = 3.5 eV on Fe)", "starting_structure": "a measured one from the Crystallography Open Database", "before_relaxation": {"space_group": "Pnma", "cell": {"a": 5.425, "b": 14.784, "c": 5.593}, "sites": [["Ca", "8d", 0.0184, 0.1079, 0.4769], ["Fe", "4a", 0, 0, 0], ["Fe", "4c", 0.0538, 0.25, 0.9346], ["O", "4c", 0.4035, 0.25, 0.8797], ["O", "8d", 0.0267, 0.641, 0.9226], ["O", "8d", 0.2371, 0.5162, 0.2625]]}}, "measured": ["Measured at 300 K: a = 5.425 Å, b = 14.784 Å and c = 5.593 Å (Kagomiya et al., Physical Chemistry Chemical Physics, 2017; COD 7229416). The relaxed volume is 2.6% larger. In the measured cell, the relaxed fractional coordinates put every atom within 0.14 Å of its measured place."], "notes_on_the_results": {"notes": ["Relaxed Ca₂Fe₂O₅: space group Pnma, 36 atoms in the primitive cell, 12.79 Å³ per atom, 3.92 g/cm³", "Neighbours: Ca has 6 O at 2.33 to 2.54 Å [1 more O at 2.96 Å]. Fe1 has 6 O (2 at 2.00, 2 at 2.01 and 2 at 2.15 Å) [FeO₆ octahedron, angles 87 to 93°]. Fe2 has 4 O (2 at 1.86 and 2 at 1.94 Å) [FeO₄ tetrahedron, angles 105 to 120°]. O1 has 2 Fe at 1.94 Å (128° apart) and 2 Ca at 2.37 Å. O2 has 2 Fe at 1.86 and 2.15 Å and 2 Ca at 2.33 and 2.45 Å. O3 has 2 Fe at 2.00 and 2.01 Å (159° apart) and 3 Ca (1 at 2.37, 1 at 2.44 and 1 at 2.54 Å). The shortest Ca–Fe distance is 3.04 Å, Ca–Ca 3.27 Å and Fe–Fe 3.48 Å.", "Formation energy: −2.400 eV per atom, from fcc Ca (space group Fm-3m), Fe's fitted energy and O₂'s fitted energy.", "Magnetism: antiferromagnetic, with no net moment. Spins are opposed in all of the Fe2–Fe2 pairs at 3.48 Å and in all of the Fe1–Fe2 pairs at 3.73 Å. The spins form alternating (120) layers, 2.2 Å apart. The pairs that O bridges at over 140° are Fe–O–Fe at 3.94 Å (159°), all opposed. The moments within atomic spheres, whose radii are about 0.4 of each atom's shortest bond and so grow with it, are Fe1 ±3.79, Fe2 ±3.57, O2 ±0.11 μB.", "This is the lowest state found from 38 collinear starts. On the structure relaxed from parallel spins, rougher runs with fewer k-points give the states these energies in meV per Fe, by the share of pairs that are opposed: this order (all of Fe2–Fe2 at 3.50 Å, all of Fe1–Fe2 at 3.74 Å, all of Fe1–Fe1 at 3.96 Å and none of Fe2–Fe2 at 7.49 Å), −257; all of Fe2–Fe2 at 3.50 Å, half of Fe1–Fe2 at 3.74 Å, all of Fe1–Fe1 at 3.96 Å and all of Fe2–Fe2 at 7.49 Å, −216; all of Fe2–Fe2 at 3.50 Å, half of Fe1–Fe2 at 3.74 Å, all of Fe1–Fe1 at 3.96 Å and none of Fe2–Fe2 at 7.49 Å, −215; parallel, 0. With each relaxed and with the full k-points, this state lies 267 meV per Fe below parallel spins. The list leaves out further states, from −205 up. In the list, the state at 0 is a metal.", "Occupations of the d shells' natural orbitals, out of 1 for each spin, with U = 3.5 eV on Fe: Fe1, majority 1.00 × 3, 0.98 × 2 and minority 0.33, 0.28, 0.12, 0.11 × 2; Fe2, majority 1.00 × 2, 0.99 × 3 and minority 0.26 × 2, 0.22, 0.15, 0.14.", "Band gap (PBE+U): 1.72 eV, indirect, from the zone-boundary point k = (0, 0, 0.5) to the zone-boundary point k = (0.5, 0, 0). The least direct gap is 1.81 eV, at the zone-boundary point k = (0, 0, 0.5). Here k is in the reciprocal axes of the conventional cell."]}, "run_times": {"this_calculation": ["The learned potential PET-OMat, first guess at the structure, which DFT may not use (36 atoms): 10 s on 4 vCPUs (AMD EPYC).", "PBE+U single point, 8 runs (36 atoms): from 33 s (36 k-points, light settings) to 2.0 min (18 k-points, spin-polarised) on 4 vCPUs, summing to 9.6 min.", "PBE+U single point, 35 runs (spin-polarised): from 14 s (36 atoms, 36 k-points, light settings) to 2.0 min (72 atoms, 18 k-points, light settings) on 16 vCPUs, summing to 24 min.", "PBE+U search for the lowest filling of the orbitals (36 atoms, 9 k-points, spin-polarised, light settings): 2.8 min on 4 vCPUs (Intel Xeon).", "PBE+U relaxation, 2 runs (36 atoms, spin-polarised, 7 steps): 98 s (18 k-points) and 5.8 min (100 k-points) on 16 vCPUs.", "PBE+U single point with band energies, 3 runs (36 atoms, 100 k-points, spin-polarised): from 36 s (bands at 15 k-points) to 1.9 min (bands at 64 k-points) on 16 vCPUs, summing to 4.0 min.", "Together these used 10 vCPU-hours."]}}